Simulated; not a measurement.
{"formula": "Ca4PdGe3", "space_group": "Pmm2", "property": "plasma frequency and Fermi velocity", "method": {"name": "r²SCAN", "program": "The DFT code and BoltzTraP2 26.3.1", "known_error": "In our tests on 28 metals, its plasma frequencies missed the measured ones by 13% in the median and were mostly too high, most of all in the magnets Fe and FeSn, at 1.7 and 2.6 times the measured."}, "notes": ["BoltzTraP2 interpolated the bands from 456 irreducible k-points. The sums over the Fermi surface are at 300 K, without spin–orbit coupling. The plasma frequency is Drude's, unscreened. All electrons are taken to have one mean free path λ, which isn't calculated. Correlations that make electrons heavier are left out."], "values": {"plasma_frequency_eV": 3.08, "rms_fermi_velocity_1e5_m_per_s": 3.96, "resistivity_times_mean_free_path_1e-16_ohm_m2": 24.0, "lowest_plasma_frequency_eV": 1.69, "highest_plasma_frequency_eV": 4.45, "resistivity_times_mean_free_path_along_best_axis_1e-16_ohm_m2": 13.1, "resistivity_times_mean_free_path_along_worst_axis_1e-16_ohm_m2": 52.9}, "structure": {"cell": {"a": 4.091, "b": 4.528, "c": 10.722}, "sites": [["Ca", "1a", 0, 0, 0], ["Ca", "1b", 0, 0.5, 0.4945], ["Ca", "1c", 0.5, 0, 0.7176], ["Ca", "1d", 0.5, 0.5, 0.2208], ["Pd", "1a", 0, 0, 0.2938], ["Ge", "1b", 0, 0.5, 0.7812], ["Ge", "1c", 0.5, 0, 0.4236], ["Ge", "1d", 0.5, 0.5, 0.9311]], "relaxed_in": "r²SCAN", "starting_structure": "a calculated one from the Alexandria database"}, "ground_state": {"method": "r²SCAN", "program": "dft", "energy_above_hull_meV_per_atom": 66, "magnetic_order": "none"}, "notes_on_the_results": {"notes": ["The plasma frequency is 4.45 eV along a, 2.42 along b and 1.69 along c, with a root mean square of 3.08. On their own k-mesh, these sums have 0.58 states per eV and atom at the Fermi level.", "The resistivity times λ is 13.1 × 10⁻¹⁶ Ω m² along a, 33.8 along b and 52.9 along c, with a harmonic mean of 24.0."]}, "run_times": {"this_property": ["r²SCAN single point with band energies (8 atoms, 240 k-points, bands at 72 k-points): 35 s on 4 vCPUs (AMD EPYC).", "r²SCAN single point with band energies, 4 runs (8 atoms, 240 k-points): from 13 s (bands at 189 k-points) to 23 s (bands at 320 k-points) on 16 vCPUs (AMD EPYC), summing to 73 s.", "BoltzTraP2, band interpolation and Boltzmann transport, 3 runs (8 atoms, 5 bands): from 4 s (72 irreducible k-points) to 6 s (456 irreducible k-points) on 4 vCPUs (AMD EPYC), summing to 14 s.", "Together these used 23 vCPU-minutes."]}}